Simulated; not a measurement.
{"formula": "Nd3TaO7", "space_group": "Cmcm", "property": "elastic stiffness", "method": {"name": "r²SCAN, from the stresses under strains of about 1% with the atoms relaxed, at 0 K", "program": "our DFT code", "known_error": "In our tests of r²SCAN on semiconductors and insulators without moments, the bulk modulus was typically 6% from the measured one (167 crystals), and the shear modulus 4%, mostly too high (57)."}, "notes": ["The constants are the independent ones, in Voigt's notation, with x along a and y in the plane of a and b.", "The first three moduli are a polycrystal's, as Hill's means of Reuss's and Voigt's bounds, and they give the sound speeds and the Debye temperature. The hydrostatic bulk modulus is a single crystal's, in the limit of zero pressure. The minimum conductivity is Cahill's estimate of what vibrations alone would carry in the same solid fully disordered, at high temperature, and isn't the crystal's.", "An elastically stable crystal can still have unstable vibrations.", "With 4f held in the core, any softening from those electrons' order or their response to a strain is left out. In our tests on 19 such crystals of trivalent lanthanides, eight of them elements, the bulk modulus was typically 4% from the measured one.", "The values leave out spin–orbit coupling.", "The remaining notes are on the crystal's structure and ground state.", "A measured crystal that otherwise matches it is reported with a distortion to a lower symmetry, which the calculated one lacks.", "Nd is calculated as trivalent, with its 4f electrons held in the core, so their moment and levels are left out. Its PAW file is pslibrary's, regenerated with an added f projector that was set by agreement with VASP.", "The gap in r²SCAN is usually too narrow, but the 4f levels that are left out, above all Pr's and Tb's, can really lie inside a wide gap, and make the real one narrower still.", "With spin–orbit coupling a gap in r²SCAN is usually too narrow, so it needn't be nearer the real one than the gap without.", "The ground state's values with spin–orbit coupling are our DFT code's without it, plus the changes that VASP finds in r²SCAN, since our DFT code can't add it with our PAW files that hold 4f electrons in the core."], "caution": "The crystal's structure or ground state is in some doubt; see the notes after the results.", "values": {"bulk_modulus_GPa": 162, "shear_modulus_GPa": 86.3, "young_modulus_GPa": 220, "poisson_ratio": 0.27, "elastically_stable": true, "elastic_constants_GPa": {"C11": 238, "C12": 102, "C13": 102, "C22": 275, "C23": 120, "C33": 310, "C44": 105, "C55": 84.1, "C66": 79.6}, "density_g_per_cm3": 7.53, "hydrostatic_bulk_modulus_GPa": 161, "bulk_modulus_bounds_GPa": [161, 163], "shear_modulus_bounds_GPa": [85.7, 87.0], "universal_anisotropy_index": 0.09, "bulk_over_shear_modulus": 1.88, "young_moduli_along_x_y_z_GPa": [188, 209, 241], "linear_compressibilities_along_x_y_z_per_TPa": [2.68, 1.95, 1.59], "longitudinal_sound_speed_km_per_s": 6.07, "transverse_sound_speed_km_per_s": 3.39, "mean_sound_speed_km_per_s": 3.77, "debye_temperature_K": 460, "minimum_lattice_thermal_conductivity_W_per_m_K": 1.2}, "structure": {"cell": {"a": 7.648, "b": 10.871, "c": 7.702}, "sites": [["Nd", "4a", 0, 0, 0], ["Nd", "8g", 0.2326, 0.2683, 0.25], ["Ta", "4b", 0, 0.5, 0], ["O", "4c", 0, 0.1346, 0.25], ["O", "4c", 0, 0.4433, 0.25], ["O", "4c", 0, 0.8704, 0.25], ["O", "16h", 0.1906, 0.3781, 0.5294]], "relaxed_in": "r²SCAN", "starting_structure": "a calculated one from the Materials Project"}, "ground_state": {"method": "r²SCAN", "program": "our DFT code", "energy_above_hull_meV_per_atom": 7, "magnetic_order_without_4f_moments": "none"}, "notes_on_the_results": {"notes": ["The remaining notes are on the crystal's structure and ground state.", "The crystal lies 7 meV per atom above another structure of this formula, in space group Pnma.", "The ground state's band edges weren't searched for again with spin–orbit coupling, so its gap with that may be too wide."]}, "run_times": {"this_property": ["Our DFT code, r²SCAN relaxation in a fixed cell for the elastic constants, 7 runs (22 atoms, 60 k-points): from 11 s (1 step) to 21 s (5 steps) on 16 vCPUs (AMD EPYC), summing to 2.1 min."]}}